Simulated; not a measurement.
{"fragment": "IrCl3", "formula": "IrCl3", "covered_by": "B*, 22 in the cell, or 21.3 a nm²", "face": "Ir(111)", "about": "Part of a network of reactions for the thermal atomic layer deposition of Ir on itself. The slab was cut from the crystal at rev-vdW-DF2's lattice (a = 3.859 Å), and is 11.1 Å thick, with its lowest 67% of atoms held. In rev-vdW-DF2's tests of this slab with Cl, CO and an adatom, a finer k-mesh than the energies' moved an energy of adsorption by up to 0.02 eV (1.0%), a wider cell (where the site was the same) by 0.05 eV (2.3%), and more held layers by 0.06 eV (2.9%), where the percentages are of those energies' mean size.", "method": "Plane-wave PAW DFT in our DFT code. rev-vdW-DF2 made the structures and vibrations, from starts that learned potentials proposed, and r²SCAN+rVV10, optB88-vdW and RPBE are single points on those structures. optB88-vdW is close kin to rev-vdW-DF2, so their agreement shows little. RPBE has no dispersion, so it binds large fragments too weakly, to the slab and to each other. A star marks what is adsorbed. Energies are electronic, with no zero-point energy unless they say so. PET-MAD ran with D3 dispersion. The slab is Ir96, with its lowest 64 atoms held, in a cell of 1.03 nm² by 30 Å, with a dipole correction. Its k-mesh is 2×2 shifted for structures and 3×3 shifted for energies, which are extrapolated from a Gaussian smearing of 0.2 eV. Each energy had a search for lower electronic states. rev-vdW-DF2's also tested for a magnet, and the other methods have spin only where it found one. In a bond or a structure the slab's atoms are marked (s) and the layer's (l), and z is from the slab's highest atom under the layer alone. Atoms count as bonded within 1.22 times the sum of their covalent radii plus 0.1 Å, and hollows of different stacking aren't told apart. Wavenumbers are with the slab held still, so by the reduced mass the stretch of a bond to one of its atoms is too low, by up to about half where that atom is much the lighter. The layer is held still too, so the stretch of a heavy atom's bond to one of its light atoms can be several times too low. The layer serves as the surface. Its atoms stay near their places in the lowest arrangement found in which all touch the slab, and none of the slab's moves by over about 1.8 Å. Each energy is taken against that layer alone. Whatever the equation names is added to the whole layer. Whether such a layer would form, or last at a process's temperature, isn't tested here.", "the_layer_alone_in_rev-vdW-DF2": {"copies_by_their_bonds": {"B to 3 Ir": 10, "B to 2 Ir": 6, "B to 1 Ir": 5, "B to 7 Ir": 1}, "contacts_of_bonding_length_between_copies": {"B–B": 33}, "copies_under_a_slab_atom": 1, "it_rebuilds_the_face": "It moves atoms of the slab by up to about 1.4 Å."}, "known_errors": ["Against 9 binding energies of H, O and small molecules on Ru, Rh and Ir, derived from measurements, the mean absolute error was 0.33 eV (29% of the mean size) in rev-vdW-DF2, 0.49 (43%) in r²SCAN+rVV10, 0.33 (29%) in optB88-vdW and 0.29 (25%) in RPBE. In rev-vdW-DF2, all of them were too strong. RPBE's error is mostly that of NH₃ and two alkanes, which it binds too weakly or not at all. In rev-vdW-DF2, 7 differences between them of over 0.2 eV (0.61 on average) were 25% off, and 100% had the right sign. So rev-vdW-DF2 missed our pass mark (0.2 eV and 25%, with differences under 50% off and 85% right in sign). Trends between faces are barely tested. No measured case had a halogen, a precursor or a large ligand, or was on Mo or a compound.", "In all 26 whole reactions that were checked against tabulated enthalpies (of metal halides, carbonyls and RuO₄), all four methods put the way from the gaseous precursor to the film too far uphill, by a mean 1.6 to 1.9 eV a molecule (47% to 57% of the mean size). Their spread doesn't show this error, and how it's shared among the steps is unknown.", "That check is of clean faces. Among spectators only two values were checked, water's binding among O on Ru and CO's barrier to burning among O on Rh (with 0.44 of a layer, against the measured 0.5), and the mean absolute error was 0.18 eV (20% of the mean size) in rev-vdW-DF2, 0.33 (37%) in r²SCAN+rVV10, 0.18 (21%) in optB88-vdW and 0.27 (30%) in RPBE. These are too few for a pass.", "A lower arrangement may exist. A fragment that is no step's reactant has seldom had such a start.", "Of 161 random states and tops on covered faces, a search twice as long from another seed found one lower by over 0.1 eV for 29 (18%), by 1.12 eV at most, and only a higher one for 25. It found one for 1 of the 2 that had none.", "In 14 random cases with no spin in the narrower cells, VASP's r²SCAN+rVV10 gave the saddles' heights over their two ends within 0.008 eV of this program's on average (1.0% of their mean size), and 0.04 eV at worst."], "search": "The learned potential PET-MAD relaxed 112 starts, and then 64 changes to the lowest. The starts brought the free molecule down onto the layer, and as that could bond its centre to the surface, 48 more were docked. Another learned potential relaxed the lowest again, with more starts. DFT relaxed 3 of the proposed structures.", "reaction": "IrCl3(g) → IrCl3*", "its_energy_eV": {"covered": {"rev-vdW-DF2": -5.73, "r²SCAN+rVV10": -5.94, "optB88-vdW": -5.39, "RPBE": -3.94, "range": "2.00 eV, 38% of their mean size (0.55 eV without RPBE)", "signs": "agree"}}, "in_rev-vdW-DF2": {"bonded": "Ir to 4 B and 1 Ir; Cl to 1 B (×2)", "bonds_to_the_slab_Å": {"Ir1–B(l)": [2.0, 2.05, 2.12, 2.15], "Ir1–Ir(s)": [2.82], "Cl3–B(l)": [1.88], "Cl4–B(l)": [1.88]}, "own_bonds_Å": {"Ir1–Cl2": 2.31, "Ir1–Cl3": 2.74, "Ir1–Cl4": 2.61}, "bader_charge_e": -1.68, "bader_charges_e": {"Ir1": -0.12, "Cl2": -0.45, "Cl3": -0.56, "Cl4": -0.55}, "work_function_eV": {"the_layer_alone": 5.32, "with_it": 5.83}, "structure_Å": "Ir1 0.00 0.00 1.67; Cl2 0.26 -0.93 3.77; Cl3 2.17 1.59 2.21; Cl4 -1.78 1.72 2.51; Ir(s) 0.12 0.48 -1.10; B(l) -1.69 -0.96 0.77; B(l) -0.02 -1.37 0.23; B(l) -1.31 1.36 0.73; B(l) 1.58 -0.46 0.45; B(l) 2.57 2.21 0.49"}, "notes": ["So that value says nothing of the layer's effect, and isn't given."], "doubts": ["Some of these results are doubtful; see the notes after them."], "notes_on_the_results": {"doubts": ["IrCl3* moves an atom of the slab or the layer by 0.83 Å, so it doesn't simply lie on the face as that was cut.", "On PET-MAD 31 of 112 starts of IrCl3* broke up, so it may split as it lands. Its state is only the lowest that stayed whole."]}, "run_times": ["a search for a fragment's layers with the learned potential PET-MAD (120 atoms): 2,383 s on 16 vCPUs (AMD EPYC).", "anneals by molecular dynamics, and relaxations with a learned potential, and not DFT (118 atoms): 111 s on one shared H100.", "relaxations with a learned potential, and not DFT, 2 runs (118 to 122 atoms): 3 to 38 s each on one shared H100.", "rev-vdW-DF2 relaxation of a slab in our DFT code, 8 runs (118 to 122 atoms): 94 to 735 s each on 16 vCPUs (AMD EPYC, Intel Xeon).", "rev-vdW-DF2 single point on a slab in our DFT code, with a search for lower electronic states, 4 runs (118 to 122 atoms): 68 to 689 s each on 16 vCPUs (AMD EPYC).", "a search for a fragment's poses with the learned potential PET-MAD (122 atoms): 2,423 s on 16 vCPUs (Intel Xeon).", "r²SCAN+rVV10 single point on a slab in our DFT code, with a search for lower electronic states, 2 runs (118 to 122 atoms): 435 to 601 s each on 16 vCPUs (AMD EPYC, Intel Xeon).", "optB88-vdW single point on a slab in our DFT code, with a search for lower electronic states, 2 runs (118 to 122 atoms): 78 to 145 s each on 16 vCPUs (AMD EPYC, Intel Xeon).", "RPBE single point on a slab in our DFT code, with a search for lower electronic states, 2 runs (118 to 122 atoms): 83 to 124 s each on 16 vCPUs (AMD EPYC).", "rev-vdW-DF2 force constants of an adsorbate by finite differences in our DFT code (122 atoms): 2,099 s on 16 vCPUs (Intel Xeon)."]}